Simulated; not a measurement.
{"formula": "Ni3N", "space_group": "P6_322", "property": "surface energy and work function", "of": {"face": "(0 0 0 1)", "termination": "half a plane of N, with 3 Ni at 1.06 Å beneath it as cut"}, "method": {"name": "r²SCAN on a slab", "program": "dft", "known_error": "In our r²SCAN tests, work functions were 0.2 eV too low on average and up to 0.7 (37 faces of 16 crystals), and five elements' mean surface energies within 21% of measurement; compounds' are untested."}, "notes": ["The slab has no spin, so any moment that Ni would take up at the face is left out.", "The surface stress is rough: in our test on one face of a metal, it went from 0.8 to 1.9 N/m with the mesh and the thickness.", "The cut leaves half of one plane on each side, and a face that ends in a whole plane can have very different values.", "The cut breaks 49.7 Ni–Ni (2.60 to 2.63 Å) and 16.6 Ni–N (1.86 Å) bonds per nm², for the two new faces together.", "The slab is bare and stoichiometric. A learned potential (PET-OMat) chose its cut and starting positions, from which r²SCAN relaxed it. A reconstruction may have been missed, and no other thickness was tried."], "structure": {"cell": {"a": 4.573, "c": 4.238}, "sites": [["Ni", "6g", 0.329, 0, 0], ["N", "2c", "1/3", "2/3", 0.25]], "relaxed_in": "r²SCAN", "starting_structure": "a calculated one from the Materials Project", "slab": {"atoms": 48, "thickness_A": 12.7, "surface_cell": {"a": 4.57, "b": 7.92, "gamma": 90.0}}}, "values": {"surface_energy_J_per_m2": 2.01, "work_function_eV": 5.4, "tensile_surface_stress_averaged_over_directions_N_per_m": 2.6, "outer_atoms_move_out_from_slab_middle_A": {"N": -0.19}}, "ground_state": {"method": "r²SCAN", "program": "dft", "energy_above_hull_meV_per_atom": 31, "magnetic_order": "none"}, "notes_on_the_results": {"notes": ["Another cut of this face gives 2.0 J/m², as the mean of its two sides."]}, "run_times": {"this_property": ["The learned potential PET-OMat, first guess at the structure, which DFT may not use (8 atoms): 8 s on 4 vCPUs (AMD EPYC).", "The learned potential PET-OMat, screening and relaxations of candidate slabs, 3 runs (at most 112 atoms): from 45 s (1 face) to 4.0 min (12 faces) on 16 vCPUs (AMD EPYC), summing to 5.8 min.", "r²SCAN relaxation in a fixed cell, 5 runs (cell with vacuum): from 2.0 min (24 atoms, 64 k-points, 5 steps) to 88 min (96 atoms, 20 k-points, 4 steps) on 16 vCPUs, summing to 2.1 h.", "r²SCAN single point, 7 runs: from 54 s (24 atoms, 144 k-points, cell with vacuum) to 14 min (96 atoms, 42 k-points, cell with vacuum) on 16 vCPUs, summing to 32 min.", "r²SCAN single point, 3 runs (8 atoms): from 19 s (2,304 k-points) to 1.8 min (2,673 k-points) on 4 vCPUs (AMD EPYC), summing to 3.6 min.", "Together these used 43 vCPU-hours.", "These runs were for 5 cuts of its faces together."]}}